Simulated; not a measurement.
{"formula": "CaMg3SiN4", "space_group": "I4_1/a", "property": "point defect", "of": {"defect": "Mn on Mg's site", "site": ["Mg", "16f", 0.0155, 0.0886, 0.0605]}, "method": {"name": "HSE06 supercell at one k-point, with the atoms held where r²SCAN left them after a search in PBEsol, and corrected for its size", "program": "VASP 6.6.1, with our DFT code for the band gap and the permittivities, and pydefect 0.10.1 for the correction", "known_error": "Twelve levels of V to Ni in five semiconductors, none an oxide or halide, lay 0.2 eV too near the valence band on average and up to 0.75."}, "notes": ["Where Mn has a partly filled d or f shell, its levels are less sure, since its structures and spins come from semilocal functionals, and a hybrid too can misplace such a shell.", "Only the nearest neighbours are listed, so longer bonds may be left out.", "The remaining notes are on the crystal's structure and ground state.", "The gap in r²SCAN is typically 20 to 30% too narrow, by our tests."], "caution": "Some of these results are doubtful; see the notes after them.", "structure": {"origin_choice": 2, "cell": {"a": 11.376, "c": 13.413}, "sites": [["Ca", "16f", 0.2255, 0.0148, 0.4037], ["Mg", "16f", 0.0067, 0.3841, 0.3221], ["Mg", "16f", 0.0155, 0.0886, 0.0605], ["Mg", "16f", 0.0294, 0.094, 0.5612], ["Si", "16f", 0.0399, 0.0693, 0.8032], ["N", "16f", 0.0398, 0.3992, 0.9137], ["N", "16f", 0.0539, 0.4289, 0.699], ["N", "16f", 0.0877, 0.4226, 0.1843], ["N", "16f", 0.0992, 0.42, 0.4537]], "relaxed_in": "r²SCAN", "starting_structure": "a measured one from the Crystallography Open Database"}, "values": {"host_band_gap_eV": 3.7, "stable_charges": [2, 1, 0, -1], "transition_levels": [{"charges": "+2/+1", "above_valence_band_eV": 0.6, "below_conduction_band_eV": 3.1}, {"charges": "+1/0", "above_valence_band_eV": 1.17, "below_conduction_band_eV": 2.53}, {"charges": "0/-1", "above_valence_band_eV": 3.44, "below_conduction_band_eV": 0.27}]}, "ground_state": {"method": "r²SCAN", "program": "our DFT code", "energy_above_hull_meV_per_atom": 0, "magnetic_order": "none"}, "notes_on_the_results": {"notes": ["Charges from +3 to −3 were calculated, in a supercell of 72 atoms whose images lie 10.5 Å apart. There, at one mean-value k-point, away from Γ, VASP relaxed 44 defect structures with PBEsol, and then, with r²SCAN, the best at each charge that the defect held. A relaxation stops, often at its first step in the second functional, once it is predicted to gain under 4 meV more in the first or 8 meV in the second, and that gain is counted. One that runs out of steps may have up to 50 meV left. The size correction (after Kumagai and Oba) uses a static permittivity of 12.6 to 15.0 by axis. Of three sites it is on the one that is lowest at a charge of +3, by 0.12 and 0.57 eV in PBEsol. Its other charges were started only there, and on another site its levels may differ.", "VASP then ran HSE06 on six of the defect's structures and on the perfect cell, with the atoms held. Those are the states that were stable in r²SCAN or might become so, with any other spin that lay lowest in PBEsol but that neither of the two could hold, and the hybrid hasn't tested any other charge. The valence-band top is the perfect cell's highest level, moved by r²SCAN's step from its k-point to the true top, and the gap of 3.7 eV is HSE06's by our DFT code.", "As the Fermi level rises through the gap, the defect's charge goes from +2 to +1, then 0, then −1. (+2/+1) lies 0.60 eV above the valence-band top and 3.10 eV below the conduction-band bottom. (+1/0) lies 1.17 eV above the valence-band top and 2.53 eV below the conduction-band bottom. (0/−1) lies 3.44 eV above the valence-band top and 0.27 eV below the conduction-band bottom.", "Counting from the valence-band top, the study from r²SCAN's energies, in the same gap, has (+3/+2) at 0.38 eV; (+2/+1) at 1.08 eV; (+1/0) at 1.56 eV; (0/−1) at 3.32 eV.", "At a charge of +2, with three unpaired electrons and 93% of the atoms' spin on one Mn, it has 4 N at 1.83 to 1.95 Å, where Mg had 4 N at 1.97 to 2.20 Å. At a charge of +1, with four unpaired electrons and 95% of the atoms' spin on one Mn, it has 4 N at 1.91 to 2.22 Å, where Mg had 4 N at 1.97 to 2.20 Å. At a charge of 0, with five unpaired electrons and 94% of the atoms' spin on one Mn, it has 4 N at 2.01 to 2.31 Å, where Mg had 4 N at 1.97 to 2.20 Å. At a charge of −1, with four unpaired electrons and 95% of the atoms' spin on one Mn, it has 3 N at 1.97 to 2.17 Å, where Mg had 4 N at 1.97 to 2.20 Å (of which 1 N is now 2.68 Å away), and lies 0.4 Å off the site.", "HSE06 often makes so wide a gap too narrow, by a few tenths of an eV or, in the widest, by over 2 eV, so levels may lie further from one edge or both than is given, and one just inside the true gap may be missed."]}, "run_times": {"this_property": ["Our DFT code, r²SCAN single point (72 atoms, 16 k-points): 9 s on 16 vCPUs (AMD EPYC).", "Our DFT code, HSE06 single point with band energies (72 atoms, 2×2×2 k-mesh, bands at 1 k-point): 2.9 min on 32 vCPUs (AMD EPYC).", "Our DFT code, r²SCAN single point with band energies (72 atoms, 3×3×3 k-mesh, bands at 4 k-points): 15 s on 16 vCPUs (AMD EPYC).", "Our DFT code, r²SCAN DFPT Γ-point phonons, permittivity and Born charges with their ground state (72 atoms, 16 k-points, further k-points of its own for the field's response): 6.1 min on 16 vCPUs (AMD EPYC).", "pydefect, finite-size charge corrections, 51 runs: 2 to 4 s each on 4 vCPUs, summing to 1.9 min.", "Its runs, timed or not, include those on the perfect crystal, and the semilocal search for the defect's structures."]}}